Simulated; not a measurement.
{"step": "SiH3OC(CH3)(CHC(CH3)(O))* → SiH2OC(CH3)(CHC(CH3)(O))* + H*", "face": "Ru(0001)", "about": "Part of a network of reactions for the thermal atomic layer deposition of Ru on itself. The slab was cut from the crystal at rev-vdW-DF2's lattice (a = 2.711, c = 4.276 Å), and is 6.4 Å thick, with its lowest 50% of atoms held. In rev-vdW-DF2's tests of this slab with Cl, CO and an adatom, a finer k-mesh than the energies' moved an energy of adsorption by up to 0.01 eV (0.5%), a wider cell (where the site was the same) by 0.01 eV (0.6%), and more held layers by 0.07 eV (3.3%), where the percentages are of those energies' mean size.", "method": "Plane-wave PAW DFT in our DFT code. rev-vdW-DF2 made the structures and vibrations, from starts that learned potentials proposed, and r²SCAN+rVV10, optB88-vdW and RPBE are single points on those structures. optB88-vdW is close kin to rev-vdW-DF2, so their agreement shows little, and RPBE has no dispersion, so it binds large fragments too weakly. A star marks what is adsorbed. Each fragment is alone in its cell on a clean face, where a film that grows is crowded and rough. Energies are electronic, with no zero-point energy unless they say so. The slab is Ru64, with its lowest 32 atoms held, in a cell of 1.02 nm² by 25 Å, with a dipole correction. Its k-mesh is 2×2 shifted for structures and 3×3 shifted for energies, which are extrapolated from a Gaussian smearing of 0.2 eV. Each energy had a search for lower electronic states. rev-vdW-DF2's also tested for a magnet, and the other methods have spin only where it found one. Wavenumbers are with the slab held still, so by the reduced mass the stretch of a bond to one of its atoms is too low, by up to about half where that atom is much the lighter. Reactants and products are each at their lowest found, and apart, from runs that aren't among those timed here. For a metal complex that any cycle doses, a whole silane, H2, O2, O3 and N2O, that is only among the forms in which it lands from the gas. Free molecules and solids were relaxed in rev-vdW-DF2 too, in cells and meshes of their own, and each method has one cutoff for them and the slab. Atoms count as bonded within 1.22 times the sum of their covalent radii plus 0.1 Å, and hollows of different stacking aren't told apart.", "search": "The learned potential PET-MAD began 18 scans and 40 guesses with the bonds half made, and refined the lowest, which it also tried at 24 other places. Another learned potential climbed from 32 copies of the lowest tops. DFT tried 3 of the lowest paths, and a lower one may exist. Moves between sites and conformers are taken to be faster than the step. One calculator jumped between all these structures, which is the likely cause of any warning on its trajectory's energy.", "known_errors": ["Against 15 barriers of small molecules on Ru, Rh, Ir and NiAl, derived from measurements (three are those of functionals that match molecular beams, one of them RPBE), the mean absolute error was 0.41 eV (46% of the mean size) in rev-vdW-DF2, 0.50 (55%) in r²SCAN+rVV10, 0.35 (39%) in optB88-vdW and 0.16 (18%) in RPBE. On average rev-vdW-DF2 put the 7 from the gas 0.56 eV (77%) too low, the 5 splittings on the surface 0.29 eV (31%) too low and the 3 recombinations 0.28 eV (22%) too high. In rev-vdW-DF2, 29 differences between them of over 0.2 eV (0.87 on average) were 58% off, and 86% had the right sign. So rev-vdW-DF2 missed our pass mark (0.2 eV and 25%, with differences under 50% off and 85% right in sign). RPBE met it. Trends between faces are barely tested. No measured case had a halogen, a precursor or a large ligand, or was on Mo or a silicide.", "A random 162 steps were searched again on PET-MAD alone, about three times as hard and from another seed. In rev-vdW-DF2 its top was over 0.1 eV lower (about 14% of a typical barrier) in 24, and that much higher in 11. Only 10 of the lower ones were converged saddles that lead to the products, and those were at most 0.5 eV lower.", "As a test of the program alone, VASP made r²SCAN+rVV10 single points on the same structures for 1099 steps of smaller fragments without spin. Its barriers differed from our DFT code's by a mean 0.004 eV (0.6% of their mean size), and by at most 0.03."], "outcome": "On the lowest proposed path DFT found no saddle, and its start relaxed straight to the products. The top is no stationary point: DFT relaxed it with its reacting coordinates held where PET-MAD's path was highest, and with springs on any other bond within the adsorbate that was about to part.", "top_above_the_free_molecule_eV": {"r²SCAN+rVV10": -4.85, "optB88-vdW": -3.93, "RPBE": -1.85, "signs": "agree"}, "rates": {"about": "By transition-state theory, at kT/h over the highest in free energy of the top and the two sides, with no tunnelling, diffusion or count of equivalent paths. Where two fragments meet, a constant is per site, and is to be multiplied by both coverages. The adsorbate's atoms vibrate harmonically on a rigid slab, with imaginary modes and those under 50 cm⁻¹ raised to that, which understates the entropy of what is loosely bound.", "°C": [200, 300, 400], "backward": {"rev-vdW-DF2_zero_point_change_to_the_top_eV": -0.02, "rev-vdW-DF2_prefactor_over_the_top_at_300_°C_per_s": "2.9e+13", "log10_rate_constant_per_s": {"rev-vdW-DF2": [12.1, 12.4, 12.6], "r²SCAN+rVV10": [11.9, 12.2, 12.5], "optB88-vdW": [12.4, 12.6, 12.8], "RPBE": [12.9, 13.1, 13.1], "range": [1.0, 0.9, 0.6], "range_without_RPBE": [0.5, 0.4, 0.3]}}}, "in_rev-vdW-DF2": {"apart": {"SiH2OC(CH3)(CHC(CH3)(O))*": "O to 1 Ru (×2); C to 1 Ru (×2); Si to 3 Ru; H to 1 Ru", "H*": "H to 3 Ru"}, "along_the_path": {"top": {"eV_against_the_top_on_the_structures_mesh": 0.0, "parting_Si15–H17_Å": 2.24, "bonded": "C to 1 Ru (×3); O to 2 Ru; Si to 3 Ru; H to 1 Ru (×2)"}, "after": {"eV_against_the_top_on_the_structures_mesh": -0.16, "parting_Si15–H17_Å": 2.86, "bonded": "C to 1 Ru (×3); O to 2 Ru; Si to 2 Ru; H to 1 Ru; H to 3 Ru"}}, "at_the_top": {"bonds_to_the_slab_Å": {"C5–Ru(s)": [2.18], "O6–Ru(s)": [2.22, 2.22], "C7–Ru(s)": [2.44], "C9–Ru(s)": [2.18], "Si15–Ru(s)": [2.35, 2.43, 3.03], "H16–Ru(s)": [1.7], "H17–Ru(s)": [1.67]}, "own_bonds_Å": {"C1–C5": 1.51, "C5–O6": 1.38, "C5–C7": 1.45, "C7–C9": 1.47, "C9–C10": 1.52, "C9–O14": 1.42, "O14–Si15": 1.68, "Si15–H16": 1.77, "Si15–H18": 1.49}, "bader_charge_e": -0.56, "bader_charges_e": {"C1": 0.03, "C5": 0.44, "O6": -1.0, "C7": -0.12, "C9": 0.36, "C10": 0.01, "O14": -1.31, "Si15": 2.08}, "work_function_eV": {"clean": 5.3, "with_it": 4.7}, "d_band_centre_of_the_bonded_atoms_when_clean_eV": -1.46, "largest_move_of_a_slab_atom_Å": 0.12, "wavenumbers_cm-1": "296i 82 103 115 148 183 207 224 225 232 246 251 267 319 328 365 398 431 445 471 537 600 653 719 778 797 847 871 899 951 974 987 1000 1048 1130 1197 1230 1340 1344 1367 1385 1397 1421 1428 1691 1756 2134 2845 2891 2928 2945 3019 3025 3031", "structure_Å": "C1 0.00 0.00 2.97; H2 -0.07 -1.09 3.08; H3 -0.95 0.38 2.56; H4 0.13 0.45 3.97; C5 1.16 0.40 2.08; O6 1.20 1.74 1.78; C7 2.38 -0.37 2.16; H8 2.24 -1.39 2.55; C9 3.76 0.10 2.24; C10 4.06 1.47 2.81; H11 3.33 2.24 2.52; H12 5.08 1.81 2.50; H13 4.08 1.40 3.91; O14 4.60 -0.83 2.91; Si15 5.84 -1.51 2.01; H16 6.80 -0.04 1.75; H17 4.67 -3.35 1.51; H18 6.69 -2.10 3.09; Ru(s) 1.18 -0.33 0.03; Ru(s) -0.13 2.06 0.03; Ru(s) 2.48 2.09 -0.01; Ru(s) 3.87 -0.23 0.09; Ru(s) 6.64 -0.27 0.08; Ru(s) 5.22 -2.69 0.08"}}, "notes": ["SiH3OC(CH3)(CHC(CH3)(O))* has no energy, as it relaxed to SiH2OC(CH3)(CHC(CH3)(O))* + H*."], "doubts": ["Some of these results are doubtful; see the notes after them."], "notes_on_the_results": {"doubts": ["On PET-MAD the molecule broke as it landed in 81 of 112 tries, so it probably also has a faster way to split than this one."]}, "run_times": ["a search for a fragment's poses with the learned potential PET-MAD (82 atoms): 1,191 s on 16 vCPUs (AMD EPYC).", "a search for a step's saddles with the learned potential PET-MAD (82 atoms): 565 s on 16 vCPUs (AMD EPYC).", "rev-vdW-DF2 search for a saddle and its ends in our DFT code, with the learned potential PET-MAD choosing the steps (82 atoms): 1,727 s on 16 vCPUs (AMD EPYC).", "rev-vdW-DF2 relaxation of a slab in our DFT code (64 atoms): 29 s on 16 vCPUs (AMD EPYC).", "rev-vdW-DF2 single point on a slab in our DFT code, with a search for lower electronic states, 3 runs (64 to 82 atoms): 18 to 489 s each on 16 vCPUs (AMD EPYC).", "r²SCAN+rVV10 single point on a slab in our DFT code, with a search for lower electronic states, 2 runs (64 to 82 atoms): 115 to 289 s each on 16 vCPUs (AMD EPYC).", "optB88-vdW single point on a slab in our DFT code, with a search for lower electronic states, 2 runs (64 to 82 atoms): 35 to 76 s each on 16 vCPUs (AMD EPYC).", "RPBE single point on a slab in our DFT code, with a search for lower electronic states, 2 runs (64 to 82 atoms): 31 to 55 s each on 16 vCPUs (AMD EPYC).", "searches for saddles and their ends with a learned potential, and not DFT (82 atoms): 28 s on one shared H100.", "rev-vdW-DF2 force constants of an adsorbate by finite differences in our DFT code, 3 runs (82 atoms): 530 to 968 s each on 16 vCPUs (AMD EPYC)."]}